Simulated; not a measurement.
{"formula": "Ba2BiInSe5", "space_group": "Cmc2_1", "property": "the gap and the moments in a hybrid functional", "method": {"name": "a hybrid functional, starting from the crystal as relaxed in r²SCAN+rVV10", "program": "dft", "settings": {"hybrid": "B3LYP"}, "run_in": "B3LYP", "as_run": ["The DFT code calculated the crystal as relaxed in r²SCAN+rVV10, with no atom moved, in B3LYP, which has 20% exact exchange at every range, with parameters fitted to molecules."], "in_general": "Bands and any moments are made self-consistent in the hybrid from the ground state's magnetic order, with atoms held and without spin–orbit coupling. The less a crystal screens, the more exact exchange it needs. In our tests against 125 nonmagnetic solids' measured gaps, HSE06 was mostly nearer where PBE0 gave under 5 eV, which averaged 0.5 too wide. PBE0 was nearer above. Beyond 6.5 eV both fell short. The DFT code gives the levels and the moments, and our own scripts find the band edges among them.", "caveats": ["Spin–orbit coupling, which is left out, may narrow this gap. In our tests on 266 insulators with bismuth, pooled over methods from PBE and r²SCAN to hybrids and G₀W₀, it took 0.45 eV off the gap in the median, and up to 1.7."]}, "notes": ["The DFT code calculated the crystal as relaxed in r²SCAN+rVV10, with no atom moved, in B3LYP, which has 20% exact exchange at every range, with parameters fitted to molecules."], "values": {"band_gap_by_B3LYP_in_eV": 2.1}, "structure": {"cell": {"a": 4.325, "b": 19.093, "c": 13.23}, "sites": [["Ba", "4a", 0, 0.1134, 0], ["Ba", "4a", 0, 0.129, 0.3735], ["Bi", "4a", 0, 0.2163, 0.6632], ["In", "4a", 0, 0.442, 0.2438], ["Se", "4a", 0, 0.045, 0.6322], ["Se", "4a", 0, 0.2847, 0.0177], ["Se", "4a", 0, 0.3125, 0.32], ["Se", "4a", 0, 0.3585, 0.6843], ["Se", "4a", 0, 0.4957, 0.914]], "relaxed_in": "r²SCAN+rVV10", "starting_structure": "a measured one from the Crystallography Open Database"}, "notes_on_the_results": {"notes": ["Band gap (B3LYP): 2.10 eV, indirect, from a point near k = (0.26, 1, 0) to Γ. The least direct gap is 2.39 eV, at Γ. Spin–orbit coupling, which is left out, may narrow this gap. In our tests on 266 insulators with bismuth, pooled over methods from PBE and r²SCAN to hybrids and G₀W₀, it took 0.45 eV off the gap in the median, and up to 1.7. r²SCAN+rVV10's own gap is 1.41 eV, and its least direct gap is 1.66 eV. Here k is in the reciprocal axes of the conventional cell."]}, "run_times": {"this_calculation": ["B3LYP single point with band energies (18 atoms, 24 k-points, bands at 4 k-points): 52 s on 32 vCPUs (AMD EPYC)."]}}